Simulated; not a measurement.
{"title": "Diffusion of Re through Ta₂AlC, by Al vacancies", "series": ["Guests in Ta₂AlC, on the Al site", "Re in conducting carbides, on a metal's site"], "method": "Plane-wave PAW DFT in our DFT code, in a neutral periodic cell of the ideal crystal, of fixed size, at 0 K, with no zero-point energy or spin–orbit coupling. The learned potential PET-OMat-S 1.0 proposed starting structures, and gives none of the values. r²SCAN relaxed them with quicker settings: a 2×2×2 k-mesh, a smearing of 0.2 eV, coarser grids, larger cores for a host's late metals, and plane waves that fade out around 390 eV. r²SCAN's energies are single points at those structures, on a 6×6×5 mesh (interpolated from a coarser one) with that cutoff at 450 eV and a search for lower electronic and magnetic states, and are extrapolated from a smearing of 0.1 eV to none. PBEsol, RPBE and optB86b-vdW gave single points on the coarse mesh, with spin only where r²SCAN has moments and with those structures stretched to each one's own lattice, and take r²SCAN's correction for the mesh. Tantalum has 13 valence electrons.", "search": "The potential found 11 forms and tried 51 paths between them. r²SCAN then made 14 relaxations, screened the saddles that could matter by single points, and made 5 climbing-image elastic bands, from bent starts. No saddle's vibrations were calculated. The search allows one vacancy, within 6.1 Å of the guest, and at most one host atom on a wrong site, so it leaves out clusters of vacancies. This is diffusion through the perfect lattice, while in a real film grain boundaries are often much faster.", "definitions": "The migration barrier is the highest saddle of the lowest path found on which the guest can travel without end, over the defect's lowest form. The pair has to travel as a whole, so the vacancy must also get round the guest, or leave it and come back. A binding energy is positive where the two attract. The activation energies are the highest saddle over the lone guest on its site, with and without the cost of making the vacancy, and hold at low temperature while few guests are paired. But where a vacancy costs less than the binding energy, most guests on these sites are paired in equilibrium, so the one with equilibrium vacancies counts from the pair, and equals the migration barrier. Clusters aren't allowed for. A guest that prefers another sort of site has to pay that difference too. A removed host atom joins its own pure element (body-centred cubic Ta; face-centred cubic Al; diamond), so energies for different sites aren't for one equilibrium. A relaxation volume is by how much the defect would swell the crystal at a fixed shape (which the bulk modulus also assumes), and directions are on the conventional cell's three axes.", "known_errors": "Against measurements, the main method's activation energies with equilibrium vacancies, taken at a pure element's chemical potential or midway between the two and not at these records' narrower limits, were 51% off on average (2.25 eV, and at worst 101% too high, for Mo in MoSi₂) for 10 cases in TiC, ZrC, NbC, NiAl, MoSi₂, TiSi₂, CoSi₂ and TiN, and 9 were too high. That misses our mark for the values. The other functionals erred alike. The cell's size and the search's limits explain a part. The rest, which wasn't tested, is probably that real samples are off stoichiometry, and diffuse by clusters of defects or along boundaries. So diffusion in a real film may be many decades faster. The barrier wasn't checked apart from the other terms. In tests, a final mesh 1.6 times as dense moved 9 barriers by 0.01 eV on average (0.4% of their size, and 0.03 eV at most), and 21 vacancies' formation energies by 0.03 eV on average (1.4% of their size, and 0.13 eV at most). Cells of twice the size moved 14 barriers by 0.09 eV on average (3.0% of their size, and 0.39 eV at most), and 12 vacancies' formation energies by 0.07 eV on average (2.3% of their size, and 0.29 eV at most). VASP in our DFT code's place moved 7 barriers by 0.01 eV on average (0.3% of their size, and 0.02 eV at most), and 4 vacancies' formation energies by 0.01 eV on average (0.3% of their size, and 0.02 eV at most). The search can miss a lower path or form. Of 53 routes that a test searched again, twice as hard and with other potentials, 4 ended with a saddle or a resting form over 0.1 eV lower, and 2 with one that much higher, by up to 23% of the barrier. Binding energies are less sure in proportion. The denser mesh moved 7 of them by 0.03 eV on average (9% of their size, and 0.06 eV at most), and the larger cells moved 10 by 0.04 eV (10%, and 0.14 eV at most).", "host": {"name": "Ta₂AlC", "structure": "layered MAX phase", "space_group": "P6_3/mmc (194)", "r²SCAN lattice constants, Å": [3.076, 3.076, 13.93], "r²SCAN bulk modulus, GPa": 205, "supercell": "128 sites, at least 12.3 Å from their images", "formation energy, eV per atom": {"r²SCAN": -0.62, "PBEsol": -0.58, "RPBE": -0.56, "optB86b-vdW": -0.57}}, "values": {"migration barrier, eV": {"r²SCAN": 1.46, "PBEsol": 1.38, "RPBE": 1.34, "optB86b-vdW": 1.34}, "vacancy's formation energy, eV": {"against pure Al": {"r²SCAN": 2.94, "PBEsol": 3.01, "RPBE": 2.71, "optB86b-vdW": 2.92}}, "activation energy with equilibrium vacancies, eV": {"against pure Al": {"r²SCAN": 4.33, "PBEsol": 4.33, "RPBE": 4.01, "optB86b-vdW": 4.2}}, "binding energy of the lowest pair, eV": {"r²SCAN": 0.06, "PBEsol": 0.06, "RPBE": 0.04, "optB86b-vdW": 0.06}, "activation energy at a fixed concentration of vacancies, eV": {"r²SCAN": 1.39, "PBEsol": 1.32, "RPBE": 1.3, "optB86b-vdW": 1.28}, "r²SCAN binding energy of a pair 5.33 Å apart, partly with the quicker settings, eV": -0.06, "the path's highest hop that moves the guest": {"in which": "the guest moves 3.23 Å", "its top over the lowest pair, eV": {"r²SCAN": 1.46, "PBEsol": 1.38, "RPBE": 1.34, "optB86b-vdW": 1.34}}, "directions": "That barrier is for travel within the (0 0 1) plane or any equivalent. No way in all three dimensions was established. A vacancy that goes further than 6.1 Å from the guest wasn't tried, and might open more directions at that barrier.", "agreement": "r²SCAN, PBEsol, RPBE and optB86b-vdW put the migration barrier from 1.34 to 1.46 eV, a spread of 8% of r²SCAN's value."}, "rates": {"about": "Each is log₁₀ of a rate in s⁻¹, as ν exp(−E/kT) with that functional's energy. ν is 1.9 THz, the frequency in a sine-shaped well of the limiting hop's r²SCAN height, length and mass. That leaves out the entropy and the number of equivalent hops, which can add two or more decades, and an error of 0.1 eV is 0.75 decades at 400 °C.", "one pair's passages over the highest saddle": {"100 °C": {"r²SCAN": -7.4, "PBEsol": -6.4, "RPBE": -5.8, "optB86b-vdW": -5.8}, "400 °C": {"r²SCAN": 1.4, "PBEsol": 1.9, "RPBE": 2.2, "optB86b-vdW": 2.2}, "800 °C": {"r²SCAN": 5.4, "PBEsol": 5.8, "RPBE": 6.0, "optB86b-vdW": 6.0}}}, "the lowest form, in r²SCAN": {"form": "The guest is on a site of Al, 0.09 Å from its centre. Empty site: Al (3.2 Å from the guest).", "guest's nearest atoms' distances, Å": {"Ta": [2.79, 2.8, 2.84, 2.84, 2.87, 2.88], "Al": [2.92, 2.96, 2.97, 3.01, 3.03]}, "guest's moment, μB": 0.0, "relaxation volume, Å³": -0.3, "atoms around the guest (x y z from it, Å)": "Ta -0.02 -1.68 -2.24; Ta -0.02 -1.68 2.24; Ta 1.50 0.98 -2.20; Ta 1.50 0.98 2.20; Ta -1.53 0.97 -2.23; Ta -1.53 0.97 2.23; Al 1.50 -2.51 0.00; Al -1.55 -2.52 0.00; Al 2.97 0.12 0.00; Al -3.01 0.09 0.00; Al -1.39 2.70 0.00"}, "the highest saddle, in r²SCAN": {"on a hop in which": "the guest moves 3.23 Å", "guest's nearest atoms' distances, Å": {"Al": [2.55, 2.82], "Ta": [2.59, 2.59, 3.02, 3.02, 3.02, 3.03]}, "guest's moment, μB": 0.0, "relaxation volume, Å³": 0.2, "atoms around the guest (x y z from it, Å)": "Al -2.20 1.29 0.00; Ta 1.08 -0.62 2.27; Ta 1.08 -0.62 -2.27; Al 2.45 -1.39 0.00; Ta -1.98 -0.59 2.20; Ta -0.48 2.01 2.20; Ta -1.98 -0.59 -2.21; Ta -0.48 2.02 -2.21"}, "path": {"about": "Energies here are r²SCAN's with the quicker settings, over form A, which is the lowest with the final ones. These hops can be repeated without end, and each round advances the guest by 2.66 Å along [1 -1 0] on average.", "forms": {"A": {"energy, eV": 0.0, "form": "The guest is on a site of Al, 0.09 Å from its centre. Empty site: Al (3.2 Å from the guest)."}, "B": {"energy, eV": 0.12, "form": "The guest is on a site of Al, 0.02 Å from its centre. Empty site: Al (5.3 Å from the guest)."}}, "hops": [{"from": "A", "to": "B", "in which": "an atom of Al moves 2.94 Å", "top, eV": 0.79}, {"from": "B", "to": "A", "in which": "an atom of Al moves 2.94 Å", "top, eV": 0.79}, {"from": "A", "to": "A", "in which": "the guest moves 3.23 Å", "top, eV": 1.43}, {"from": "A", "to": "A", "in which": "an atom of Al moves 2.75 Å", "top, eV": 0.35}]}, "run_times": ["r²SCAN relaxation of the perfect supercell, in our DFT code (128 atoms): 80 s on 16 vCPUs (AMD EPYC).", "r²SCAN single points at the full cutoff, on the fine mesh with a search for lower electronic states, and on the coarse mesh, in our DFT code, 2 runs (127 to 128 atoms): 339 to 433 s each on 32 vCPUs (AMD EPYC).", "single points in PBEsol, RPBE, optB86b-vdW, in our DFT code, 2 runs (127 to 128 atoms): 121 to 212 s each on 8 vCPUs (AMD EPYC).", "relaxations of a reference crystal or molecule in each functional, in our DFT code, 10 runs (1 to 8 atoms): 5 to 43 s each on 8 vCPUs (AMD EPYC).", "a search for forms and paths with the learned potential PET-OMat-S 1.0, which only proposes structures (127 atoms): 636 s on 8 vCPUs (AMD EPYC).", "a stretch of the search for the lowest path, which is many r²SCAN relaxations and elastic bands, in our DFT code (127 atoms): 185 s on one H100.", "r²SCAN single points at the full cutoff, on the fine mesh with a search for lower electronic states, and on the coarse mesh, in our DFT code, 3 runs (127 to 128 atoms): 43 to 44 s each on one H100.", "single points in PBEsol, RPBE, optB86b-vdW, in our DFT code, 2 runs (127 to 128 atoms): 12 to 18 s each on one H100.", "a search for single sites' forms with the learned potential PET-OMat-S 1.0, which only proposes structures, 2 runs (127 to 128 atoms): 126 to 206 s each on 4 vCPUs (AMD EPYC).", "r²SCAN relaxations of one site, in our DFT code, 2 runs (127 to 128 atoms): 257 to 323 s each on 8 vCPUs (AMD EPYC, AMD EPYC 9755)."]}